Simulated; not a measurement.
{"formula": "Mo2Ni5Ir2", "space_group": "P-1", "property": "orbital make-up of the electronic states", "method": {"name": "r²SCAN, with Löwdin's projections of the states", "program": "our DFT code", "known_error": "In our tests on 61 crystals, our DFT code and VASP agreed within 0.05 eV on a centre and 1 point on a share nine times in ten, but another choice of orbitals often changes a share by 10 to 60% of itself, and typically moves a centre by 0.1 eV, or by 0.3 for an early metal's d and 0.7 for a metal's p."}, "notes": ["Our DFT code projects the states on free atoms' orbitals, made orthogonal by Löwdin's method, and our own script averages over energy, so counts and shares are approximate.", "A shell's centre is the mean energy of the middle 80% of its filled states, over all its element's atoms, and its marks are the means around their 10% and 90% points. Its count includes its share of the bonds, so a formally empty shell has one too.", "Energies are from the Fermi level, and states are counted down to −12 eV, or −17 for Mo 4d. A shell may have gaps between its marks, so its centre is a mean and needn't be a level. Weight in a distant band can pull a mark far out, and the centre too.", "Densities of states are of both spins, and are converged to about 5%, except beside narrow peaks and in dips. Those at the Fermi level are averaged over about 0.1 eV, so beside a steep edge they take in its tail.", "The rest of the states lies in shells that aren't named, such as most elements' outer s, or in no orbital, as between the atoms. Most metals' empty p shells aren't projected on, so their neighbours' counts and shares take in part of that weight.", "These states are calculated without spin–orbit coupling, which would split Ir 5d."], "values": {"filled_shells": {"Mo 4d": {"electrons_per_atom": 5.3, "centre_eV": -3.33, "lower_mark_eV": -5.8, "upper_mark_eV": -0.7}, "Ni 3d": {"electrons_per_atom": 8.8, "centre_eV": -2.03, "lower_mark_eV": -4.1, "upper_mark_eV": -0.6}, "Ir 5d": {"electrons_per_atom": 7.9, "centre_eV": -3.81, "lower_mark_eV": -5.8, "upper_mark_eV": -0.9}}, "states_at_the_fermi_level_per_eV_per_atom": 0.85, "mean_states_per_eV_per_atom_in_ranges_from_the_fermi_level": {"−1.5 to 0 eV": 1.52, "−0.3 to 0 eV": 1.05, "0 to 0.3 eV": 0.74, "0 to 1.5 eV": 0.78}, "shares_at_the_fermi_level_percent": {"Ni 3d": 52, "Mo 4d": 20, "Ir 5d": 19, "the rest": 9}, "states_at_the_fermi_level_per_eV_per_atom_of_its_element": {"Mo 4d": 0.77, "Ni 3d": 0.8, "Ir 5d": 0.71}}, "structure": {"cell": {"a": 4.467, "b": 4.545, "c": 5.817, "alpha": 83.21, "beta": 75.09, "gamma": 80.28}, "sites": [["Mo", "2i", 0.4371, 0.8823, 0.237], ["Ni", "1a", 0, 0, 0], ["Ni", "2i", 0.1032, 0.2275, 0.559], ["Ni", "2i", 0.2188, 0.4389, 0.1085], ["Ir", "2i", 0.328, 0.6771, 0.6767]], "relaxed_in": "r²SCAN", "starting_structure": "a calculated one from the Alexandria database"}, "ground_state": {"method": "r²SCAN", "program": "our DFT code", "energy_above_hull_meV_per_atom": 89, "magnetic_order": "none"}, "notes_on_the_results": {"notes": ["Within 1.5 eV of the Fermi level the density of states, per eV and atom and averaged over about 0.1 eV, is highest (1.87) at the lower end of that range. Within 1.5 eV of the Fermi level it is lowest (0.64) at +0.85 eV."]}, "run_times": {"this_property": ["Our DFT code, r²SCAN single point with density of states (9 atoms, 448 k-points, 2,700-point k-mesh for the density of states): 2.7 min on 16 vCPUs (Intel Xeon)."]}}